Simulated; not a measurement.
{"formula": "Ca3HfRh4", "space_group": "P4/mmm", "property": "orbital make-up of the electronic states", "method": {"name": "r²SCAN, with Löwdin's projections of the states", "program": "our DFT code", "known_error": "In our tests on 61 crystals, our DFT code and VASP agreed within 0.05 eV on a centre and 1 point on a share nine times in ten, but another choice of orbitals often changes a share by 10 to 60% of itself, and typically moves a centre by 0.1 eV, or by 0.3 for an early metal's d and 0.7 for a metal's p."}, "notes": ["Our DFT code projects the states on free atoms' orbitals, made orthogonal by Löwdin's method, and our own script averages over energy, so counts and shares are approximate.", "A shell's centre is the mean energy of the middle 80% of its filled states, over all its element's atoms, and its marks are the means around their 10% and 90% points. Its count includes its share of the bonds, so a formally empty shell has one too.", "Energies are from the Fermi level, and states are counted down to −12 eV, or −17 for Hf 5d. A shell may have gaps between its marks, so its centre is a mean and needn't be a level. Weight in a distant band can pull a mark far out, and the centre too.", "Densities of states are of both spins, and are converged to about 5%, except beside narrow peaks and in dips. Those at the Fermi level are averaged over about 0.1 eV, so beside a steep edge they take in its tail.", "The rest of the states lies in shells that aren't named, such as most elements' outer s, or in no orbital, as between the atoms. Most metals' empty p shells aren't projected on, so their neighbours' counts and shares take in part of that weight.", "The empty d shell of Ca is projected on for the shares, and not for the counts.", "The d shell of Ca is wide enough to take in part of the neighbours' states, so its weight at the Fermi level can be too high.", "These states are calculated without spin–orbit coupling, which would split Hf 5d."], "structure": {"cell": {"a": 3.3, "c": 13.904}, "sites": [["Ca", "1a", 0, 0, 0], ["Ca", "2g", 0, 0, 0.2506], ["Hf", "1b", 0, 0, 0.5], ["Rh", "2h", 0.5, 0.5, 0.127], ["Rh", "2h", 0.5, 0.5, 0.394]], "relaxed_in": "r²SCAN", "starting_structure": "a calculated one from the Alexandria database"}, "values": {"filled_shells": {"Hf 5d": {"electrons_per_atom": 2.8, "centre_eV": -2.94, "lower_mark_eV": -4.2, "upper_mark_eV": -0.7}, "Rh 4d": {"electrons_per_atom": 8.7, "centre_eV": -1.96, "lower_mark_eV": -3.4, "upper_mark_eV": -0.9}}, "states_at_the_fermi_level_per_eV_per_atom": 0.4, "mean_states_per_eV_per_atom_in_ranges_from_the_fermi_level": {"−1.5 to 0 eV": 1.17, "−0.3 to 0 eV": 0.46, "0 to 0.3 eV": 0.33, "0 to 1.5 eV": 0.43}, "shares_at_the_fermi_level_percent": {"Rh 4d": 46, "Ca 3d": 16, "Hf 5d": 11, "the rest": 27}, "states_at_the_fermi_level_per_eV_per_atom_of_its_element": {"Ca 3d": 0.17, "Hf 5d": 0.36, "Rh 4d": 0.37}}, "ground_state": {"method": "r²SCAN", "program": "our DFT code", "energy_above_hull_meV_per_atom": 61, "magnetic_order": "none"}, "notes_on_the_results": {"notes": ["Within 1.5 eV of the Fermi level the density of states, per eV and atom and averaged over about 0.1 eV, is highest (2.31) at −1.45 eV. It stays above half of that from −2.78 to −0.83 eV, which reaches beyond those 1.5 eV. Within 1.5 eV of the Fermi level it is lowest (0.30) at +0.15 eV."]}, "run_times": {"this_property": ["Our DFT code, r²SCAN single point with density of states, 2 runs (8 atoms, 363 k-points, 2,000-point k-mesh for the density of states): 15 to 18 s each on 16 vCPUs (AMD EPYC).", "Of these, the runs added for the analysis of the shells (methods run: r²SCAN) used 4.8 vCPU-minutes.", "Of these, the runs added for the analysis of the Fermi level (methods run: r²SCAN) used 4.0 vCPU-minutes.", "A calculation may also rest on runs that weren't added for it."]}}